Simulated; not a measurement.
{"formula": "CaLa2Ag", "space_group": "Immm", "property": "optical response and colour of a metal", "method": {"name": "r²SCAN", "program": "dft", "known_error": "In our tests on 21 metals, its reflectance near 633 nm missed the measured one by 4 percentage points in the median, but by 19 to 28 in copper, TiN and AuAl₂, and in an earlier test by 38 in VN."}, "notes": ["The spectrum is that of independent particles, without local fields or spin–orbit coupling. The free electrons' damping isn't calculated, but taken as 0.1 eV. The transitions between bands are smeared by 0.1 eV, and their lifetimes, which would smooth peaks and dips, are left out.", "A reflectance is a flat surface's at normal incidence, and the colour is that of its mirror reflection in daylight. They and ε are means over polarisations. The film is free-standing and has that mean ε, and the sunlight is AM1.5G. The sphere is far smaller than the wavelength, and a value for a range is a mean over photon energy.", "r²SCAN puts the filled d bands of Ag too high, so any transitions from them begin too low, in a true metal by some tenths of an eV. r²SCAN misplaces the f levels of La, so the transitions from or to them are unreliable.", "The lowest plasmon is taken as the first energy at which ε₁ rises through zero with an ε₂ under 2, or under 5 if that zero is sharp. The strongest peak of energy loss can lie far higher. Over 8 eV ε₁ often grazes zero, so the plasmon can be many eV wide, and another zero could have counted. Its energy hasn't been tested against measurement."], "structure": {"cell": {"a": 3.638, "b": 5.543, "c": 12.759}, "sites": [["Ca", "2a", 0, 0, 0], ["La", "4j", 0.5, 0, 0.294], ["Ag", "2c", 0.5, 0.5, 0]], "relaxed_in": "r²SCAN", "starting_structure": "a calculated one from the Alexandria database"}, "values": {"unscreened_plasma_energy_of_free_electrons_eV": 3.21, "least_unscreened_plasma_energy_over_polarisations_eV": 2.67, "polarisation_of_plasmon_and_onset": "along a", "lowest_plasmon_eV": 10.29, "interband_onset_eV": null, "reflectance_percent": {"450 nm": 60, "550 nm": 68, "633 nm": 66, "650 nm": 66}, "permittivity_at_633_nm": {"ε1": -10, "ε2": 18}, "interband_ε2": {"0.5 eV": 71, "0.75 eV": 57, "1 eV": 49, "1.25 eV": 35, "1.5 eV": 27, "2 eV": 17, "3 eV": 7.1, "5 eV": 3.4}, "plasmonic_quality_−ε1/ε2_at_633_nm": 0.57, "colour_CIELAB": {"L*": 85, "a*": -3, "b*": 5, "C*": 6}, "sunlight_absorbed_by_an_opaque_piece_percent": 34, "daylight_through_a_10_nm_film_percent": 27, "width_of_hyperbolic_range_eV": 0.0, "absorption_of_a_small_sphere_in_water_um2_per_um3": {"400 to 700 nm": 23, "700 to 1350 nm": 4.3}, "mean_interband_ε2_from_800_to_2500_nm": 46}, "ground_state": {"method": "r²SCAN", "program": "dft", "energy_above_hull_meV_per_atom": 73, "magnetic_order": "none"}, "notes_on_the_results": {"notes": ["The free electrons' plasma energy is 3.21 eV (4.0 along a, 2.8 along b and 2.7 along c). The plasmon is given for light polarised along a, where the crystal conducts best. With the transitions between bands, the lowest plasmon lies at 10.29 eV, where that polarisation's ε₁ rises through zero and ε₂, with the free electrons' part, is 0.50.", "For light polarised along a, the ε₂ of the transitions between bands is already over 1 at 0.3 eV, the lowest energy that is looked at, so no onset is given. A clear window, in which it stays under 1 just above the plasmon, is looked for only where the plasmon lies under 5 eV.", "At 633 nm, depending on the polarisation, it reflects 70% along a, 62% along b and 65% along c, a contrast of 7 points by the unrounded values.", "Between 0.5 and 5 eV, a small sphere of it in water absorbs with its most prominent peak at 4.71 eV, where its cross-section for each volume is 143 μm² per μm³ and ε is −2.9 + 2.5i for the polarisation that absorbs most. The sphere's plasmon needs ε₁ near −3.5 and a small ε₂.", "From 0.31 eV to 1.01 eV, ε₁ is negative for one polarisation and positive for another, and that is the widest of several such stretches. But to count as hyperbolic it has to be larger in size than ε₂ in both, and no such range is 0.05 eV wide. Within that stretch it comes nearest at 0.72 eV, where ε is −14 + 72i along a, −18 + 60i along b and 16 + 52i along c."]}, "run_times": {"this_property": ["r²SCAN single point with independent-particle optics (4 atoms, 480 k-points, 240-point k-mesh for the optics, 91 bands, k·p interpolation between the k-points): 38 s on 4 vCPUs (AMD EPYC)."]}}